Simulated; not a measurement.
{"formula": "Zr2NiP", "space_group": "P2_1/m", "property": "orbital make-up of the electronic states", "method": {"name": "r²SCAN, with Löwdin's projections of the states", "program": "our DFT code", "known_error": "In our tests on 61 crystals, our DFT code and VASP agreed within 0.05 eV on a centre and 1 point on a share nine times in ten, but another choice of orbitals often changes a share by 10 to 60% of itself, and typically moves a centre by 0.1 eV, or by 0.3 for an early metal's d and 0.7 for a metal's p."}, "notes": ["Our DFT code projects the states on free atoms' orbitals, made orthogonal by Löwdin's method, and our own script averages over energy, so counts and shares are approximate.", "A shell's centre is the mean energy of the middle 80% of its filled states, over all its element's atoms, and its marks are the means around their 10% and 90% points. Its count includes its share of the bonds, so a formally empty shell has one too.", "Energies are from the Fermi level, and states are counted down to −12 eV, or −17 for Zr 4d and P 3p. A shell may have gaps between its marks, so its centre is a mean and needn't be a level. Weight in a distant band can pull a mark far out, and the centre too.", "Densities of states are of both spins, and are converged to about 5%, except beside narrow peaks and in dips. Those at the Fermi level are averaged over about 0.1 eV, so beside a steep edge they take in its tail.", "The rest of the states lies in shells that aren't named, such as most elements' outer s, or in no orbital, as between the atoms. Most metals' empty p shells aren't projected on, so their neighbours' counts and shares take in part of that weight."], "values": {"filled_shells": {"Zr 4d": {"electrons_per_atom": 3.1, "centre_eV": -2.14, "lower_mark_eV": -5.8, "upper_mark_eV": -0.4}, "Ni 3d": {"electrons_per_atom": 8.8, "centre_eV": -2.38, "lower_mark_eV": -3.8, "upper_mark_eV": -1.2}, "P 3p": {"electrons_per_atom": 3.8, "centre_eV": -4.29, "lower_mark_eV": -5.9, "upper_mark_eV": -1.4}}, "states_at_the_fermi_level_per_eV_per_atom": 0.59, "mean_states_per_eV_per_atom_in_ranges_from_the_fermi_level": {"−1.5 to 0 eV": 0.82, "−0.3 to 0 eV": 0.58, "0 to 0.3 eV": 0.75, "0 to 1.5 eV": 0.52}, "shares_at_the_fermi_level_percent": {"Zr 4d": 67, "Ni 3d": 19, "P 3p": 3, "the rest": 11}, "states_at_the_fermi_level_per_eV_per_atom_of_its_element": {"Zr 4d": 0.79, "Ni 3d": 0.46, "P 3p": 0.074}}, "structure": {"cell": {"a": 5.245, "b": 3.631, "c": 7.468, "beta": 110.12}, "sites": [["Zr", "2e", 0.2153, 0.25, 0.4245], ["Zr", "2e", 0.7203, 0.25, 0.9308], ["Ni", "2e", 0.1487, 0.25, 0.7912], ["P", "2e", 0.6434, 0.25, 0.2889]], "relaxed_in": "r²SCAN", "starting_structure": "a calculated one from the Materials Project"}, "ground_state": {"method": "r²SCAN", "program": "our DFT code", "energy_above_hull_meV_per_atom": 0, "magnetic_order": "none"}, "notes_on_the_results": {"notes": ["Within 1.5 eV of the Fermi level the density of states, per eV and atom and averaged over about 0.1 eV, is highest (1.03) at −0.75 eV. Within 1.5 eV of the Fermi level it is lowest (0.34) at +1.40 eV."]}, "run_times": {"this_property": ["Our DFT code, r²SCAN single point with density of states (8 atoms, 350 k-points, 2,340-point k-mesh for the density of states): 18 s on 16 vCPUs (AMD EPYC)."]}}